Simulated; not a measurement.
{"formula": "MgAl5", "space_group": "P-6m2", "property": "orbital make-up of the electronic states", "method": {"name": "r²SCAN, with Löwdin's projections of the states", "program": "our DFT code", "known_error": "In our tests on 61 crystals, our DFT code and VASP agreed within 0.05 eV on a centre and 1 point on a share nine times in ten, but another choice of orbitals often changes a share by 10 to 60% of itself, and typically moves a centre by 0.1 eV, or by 0.3 for an early metal's d and 0.7 for a metal's p."}, "notes": ["Our DFT code projects the states on free atoms' orbitals, made orthogonal by Löwdin's method, and our own script averages over energy, so counts and shares are approximate.", "A shell's centre is the mean energy of the middle 80% of its filled states, over all its element's atoms, and its marks are the means around their 10% and 90% points. Its count includes its share of the bonds, so a formally empty shell has one too.", "Energies are from the Fermi level, and states are counted down to −17 eV. A shell may have gaps between its marks, so its centre is a mean and needn't be a level. Weight in a distant band can pull a mark far out, and the centre too.", "Densities of states are of both spins, and are converged to about 5%, except beside narrow peaks and in dips. Those at the Fermi level are averaged over about 0.1 eV, so beside a steep edge they take in its tail."], "caution": "Some of these results are doubtful; see the notes after them.", "values": {"filled_shells": {"Al 3p": {"electrons_per_atom": 2.1, "centre_eV": -4.29, "lower_mark_eV": -8.7, "upper_mark_eV": -0.8}}, "states_at_the_fermi_level_per_eV_per_atom": 0.34, "mean_states_per_eV_per_atom_in_ranges_from_the_fermi_level": {"−1.5 to 0 eV": 0.37, "−0.3 to 0 eV": 0.36, "0 to 0.3 eV": 0.36, "0 to 1.5 eV": 0.4}, "shares_at_the_fermi_level_percent": {"Al 3p": 58, "the rest": 42}, "states_at_the_fermi_level_per_eV_per_atom_of_its_element": {"Al 3p": 0.24}}, "structure": {"cell": {"a": 2.886, "c": 14.039}, "sites": [["Mg", "1a", 0, 0, 0], ["Al", "1d", "1/3", "2/3", 0.5], ["Al", "2g", 0, 0, 0.338], ["Al", "2h", "1/3", "2/3", 0.1759]], "relaxed_in": "r²SCAN", "starting_structure": "a calculated one from the Alexandria database"}, "ground_state": {"method": "r²SCAN", "program": "our DFT code", "energy_above_hull_meV_per_atom": 66, "magnetic_order": "none"}, "notes_on_the_results": {"notes": ["Within 1.5 eV of the Fermi level the density of states, per eV and atom and averaged over about 0.1 eV, is highest (0.44) at +1.45 eV. Within 1.5 eV of the Fermi level it is lowest (0.33) at the lower end of that range.", "The rest of the states lies in shells that aren't named, such as most elements' outer s, or in no orbital, as between the atoms. At the Fermi level it is so large that the named shells are a poor description. Most metals' empty p shells aren't projected on, so their neighbours' counts and shares take in part of that weight.", "The remaining notes are on the crystal's structure and ground state.", "Another structure of this formula, one built by analogy in space group Amm2, lies 8 meV per atom below the crystal."]}, "run_times": {"this_property": ["Our DFT code, r²SCAN single point with density of states (6 atoms, 588 k-points, 3,380-point k-mesh for the density of states): 24 s on 4 vCPUs (Intel Xeon)."]}}